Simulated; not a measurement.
{"formula": "FeNiPdPt", "space_group": "I-4m2", "property": "plasma frequency and Fermi velocity", "method": {"name": "r²SCAN", "program": "The DFT code and BoltzTraP2 26.3.1", "known_error": "In our tests on 28 metals, its plasma frequencies missed the measured ones by 13% in the median and were mostly too high, most of all in the magnets Fe and FeSn, at 1.7 and 2.6 times the measured."}, "notes": ["BoltzTraP2 interpolated the bands from 851 irreducible k-points. The sums over the Fermi surface are at 300 K, without spin–orbit coupling. The plasma frequency is Drude's, unscreened. All electrons are taken to have one mean free path λ, which isn't calculated. Correlations that make electrons heavier are left out.", "These are the figures of the magnetic order that is given, and can change much with that order.", "The remaining notes are on the crystal's structure and ground state.", "r²SCAN puts the magnetic metals Cr, Fe and Co too low in energy beside many of their compounds, so one that has been made can seem unstable, most of all where that element is among its competing phases.", "r²SCAN can give a metal moments that are too large, or that the real one lacks, and can choose the wrong order."], "values": {"plasma_frequency_eV": 5.71, "rms_fermi_velocity_1e5_m_per_s": 4.2, "resistivity_times_mean_free_path_1e-16_ohm_m2": 9.42, "lowest_plasma_frequency_eV": 5.58, "highest_plasma_frequency_eV": 5.94, "resistivity_times_mean_free_path_along_best_axis_1e-16_ohm_m2": 8.18, "resistivity_times_mean_free_path_along_worst_axis_1e-16_ohm_m2": 10.2, "spin_polarisation_of_current_percent": 61}, "structure": {"cell": {"a": 3.858, "c": 7.201}, "sites": [["Fe", "2a", 0, 0, 0], ["Ni", "2b", 0, 0, 0.5], ["Pd", "2c", 0, 0.5, 0.25], ["Pt", "2d", 0, 0.5, 0.75]], "relaxed_in": "r²SCAN", "starting_structure": "a calculated one from the Alexandria database"}, "ground_state": {"method": "r²SCAN", "program": "dft", "energy_above_hull_meV_per_atom": 37, "magnetic_order": "ferromagnetic"}, "notes_on_the_results": {"notes": ["The plasma frequency is 5.58 eV in the ab plane and 5.94 along c, with a root mean square of 5.71.", "The resistivity times λ is 10.2 × 10⁻¹⁶ Ω m² in the ab plane and 8.18 along c, with a harmonic mean of 9.42.", "The mean plasma frequency is 5.11 eV for the majority spin and 2.53 eV for the minority spin, which add in squares. In these sums the two spins have 0.13 and 0.82 states per eV and atom, with root-mean-square velocities of 10.3 and 2.00 × 10⁵ m/s. With one relaxation time, the current's spin polarisation is 61%, in favour of the majority spin."]}, "run_times": {"this_property": ["r²SCAN single point with band energies, 6 runs (4 atoms, 3,888 k-points, spin-polarised): from 18 s (bands at 163 k-points) to 28 s (bands at 426 k-points) on 16 vCPUs (AMD EPYC), summing to 2.2 min.", "BoltzTraP2, band interpolation and Boltzmann transport, 3 runs (4 atoms, 9 bands): from 12 s (163 irreducible k-points) to 20 s (851 irreducible k-points) on 4 vCPUs (AMD EPYC), summing to 50 s.", "Together these used 38 vCPU-minutes."]}}